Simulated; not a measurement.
{"formula": "BaTiSi3O9", "space_group": "P-6c2", "property": "the elastic constants, and the bulk, shear and Young's moduli", "method": {"name": "small strains, starting from the crystal as relaxed in optB88-vdW", "program": "VASP 6.6.1", "run_in": "optB88-vdW", "as_run": ["VASP strained the relaxed crystal, in optB88-vdW."], "in_general": "The cell is strained slightly along each independent direction, its atoms are relaxed, and the elastic constants are read from the stresses, in the ground state's own method and magnetic order. The moduli are Hill's means for a dense polycrystal at 0 K. They say how a perfect crystal gives at first, and nothing of when it yields or breaks. Our DFT code, VASP or ABINIT gives the forces and stresses, and our own scripts fit the constants to them. Outside our DFT code they also relax the atoms, and they correct VASP's stress for its cutoff."}, "notes": ["VASP strained the relaxed crystal, in optB88-vdW."], "structure": {"cell": {"a": 6.675, "c": 9.847}, "sites": [["Ba", "2a", 0, 0, 0], ["Ti", "2c", "1/3", "2/3", 0], ["Si", "6k", 0.4468, 0.044, 0.25], ["O", "6k", 0.4104, 0.2726, 0.25], ["O", "12l", 0.0971, 0.4193, 0.1126]], "relaxed_in": "optB88-vdW", "starting_structure": "a measured one from the Crystallography Open Database"}, "values": {"bulk_modulus_in_GPa": 115, "shear_modulus_in_GPa": 57, "Young's_modulus_in_GPa": 148}, "notes_on_the_results": {"notes": ["Elastic constants in GPa (atoms relaxed under strains of about 1%, x along a and y in the plane of a and b): C₁₁ = 186, C₁₂ = 66.9, C₁₃ = 81.4, C₃₃ = 210, C₄₄ = 54.9.", "A polycrystal, by Hill's mean: bulk modulus 115 GPa, shear modulus 57.3 GPa, Young's modulus 148 GPa, Poisson's ratio 0.29."]}, "run_times": {"this_calculation": ["The learned potential PET-OMat, finite-difference Hessian to precondition DFT's relaxation, 5 runs (28 atoms): 13 to 22 s each on 4 vCPUs (AMD EPYC), summing to 82 s.", "VASP, optB88-vdW relaxation in a fixed cell for the elastic constants, 5 runs (28 atoms, 75 k-points): from 3.0 min to 8.9 min (both of those: 3 steps) on 32 vCPUs, summing to 26 min.", "Together these used 14 vCPU-hours."]}}